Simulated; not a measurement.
{"formula": "Au3Ga2Al", "space_group": "Pmmn", "property": "electric field gradients and quadrupole couplings", "method": {"name": "r²SCAN", "program": "dft", "known_error": "These runs use's own PAW data, which differ from the ground state's."}, "notes": ["The gradients are for atoms at rest. Vzz is the tensor's principal value of largest size. A coupling is the size of eQVzz/h, for the isotope's tabulated quadrupole moment Q (Stone, IAEA, INDC(NDS)-0833, 2021). A site's number counts its element's sites in the structure's order.", "Spin–orbit coupling is left out, which can move the gradients at and beside Au. In our tests it moved some heavy elements' by next to nothing, and Bi's in Bi₂Se₃ by over half."], "caution": "Some of these results are doubtful; see the notes after them.", "values": {"sites": {"Au1": {"Vzz_1e21_V_per_m2": -18.4, "asymmetry": 0.12, "Vzz_axis": "along c (towards a neighbouring Al)", "isotope": "197Au", "quadrupole_coupling_size_MHz": 243, "highest_NQR_line_MHz": 122}, "Au2": {"Vzz_1e21_V_per_m2": -16.5, "asymmetry": 0.07, "Vzz_axis": "towards a neighbouring Ga", "isotope": "197Au", "quadrupole_coupling_size_MHz": 218, "highest_NQR_line_MHz": 109}, "Ga": {"Vzz_1e21_V_per_m2": -8.61, "asymmetry": 0.05, "isotope": "69Ga", "quadrupole_coupling_size_MHz": 35.6, "highest_NQR_line_MHz": 17.8}, "Al": {"Vzz_1e21_V_per_m2": -3.1, "asymmetry": 0.04, "isotope": "27Al", "quadrupole_coupling_size_MHz": 11.0, "highest_NQR_line_MHz": 3.3}}}, "structure": {"origin_choice": 2, "cell": {"a": 3.633, "b": 11.004, "c": 5.215}, "sites": [["Au", "2a", 0.25, 0.25, 0.1695], ["Au", "4e", 0.25, 0.5901, 0.175], ["Ga", "4e", 0.25, 0.5829, 0.6689], ["Al", "2a", 0.25, 0.25, 0.6579]], "relaxed_in": "r²SCAN", "starting_structure": "a calculated one from the Alexandria database"}, "ground_state": {"method": "r²SCAN", "program": "dft", "energy_above_hull_meV_per_atom": 39, "magnetic_order": "none"}, "notes_on_the_results": {"notes": ["By Löwdin's projections in the DFT code, Au1's d orbitals hold 9.58 electrons, and dxy + dx²−y² − (dxz + dyz)/2 − dz² is +0.05, with z along the axis of Vzz; Au2's d orbitals hold 9.58 electrons, and dxy + dx²−y² − (dxz + dyz)/2 − dz² is +0.04, with z along the axis of Vzz. These counts move charge from anions to cations, so they compare only between sites with like neighbours, and to about 0.03 electron. A positive imbalance makes Vzz more positive, but uneven p orbitals, which aren't counted, often outweigh it.", "The gradient at Au1 and Au2 is less sure than the known error says. Those of linear gold(I) were 11 to 38% too small, and those of square-planar gold(III) up to 1.9 mm/s off, most of all where the measured one is near zero.", "At Ga and Al, a coarser mesh of k-points may change the gradient by up to a quarter, or by 0.04 × 10²¹ V/m² where it is small."]}, "run_times": {"this_property": ["r²SCAN single point with electric field gradients (12 atoms, 900 k-points): 78 s on 4 vCPUs (Intel Xeon).", "r²SCAN single point with electric field gradients on a coarser k-mesh as a check (12 atoms, 420 k-points): 26 s on 4 vCPUs (Intel Xeon).", "r²SCAN single point (12 atoms, 420 k-points): 60 s on 4 vCPUs (Intel Xeon).", "Together these used 11 vCPU-minutes."]}}